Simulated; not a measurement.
{"formula": "CaPd4AuSn2", "space_group": "R-3m", "property": "plasma frequency and Fermi velocity", "method": {"name": "r²SCAN", "program": "The DFT code and BoltzTraP2 26.3.1", "known_error": "In our tests on 28 metals, its plasma frequencies missed the measured ones by 13% in the median and were mostly too high, most of all in the magnets Fe and FeSn, at 1.7 and 2.6 times the measured."}, "notes": ["BoltzTraP2 interpolated the bands from 1030 irreducible k-points. The sums over the Fermi surface are at 300 K, without spin–orbit coupling. The plasma frequency is Drude's, unscreened. All electrons are taken to have one mean free path λ, which isn't calculated. Correlations that make electrons heavier are left out."], "values": {"plasma_frequency_eV": 5.42, "rms_fermi_velocity_1e5_m_per_s": 7.63, "resistivity_times_mean_free_path_1e-16_ohm_m2": 13.2, "lowest_plasma_frequency_eV": 3.65, "highest_plasma_frequency_eV": 6.12, "resistivity_times_mean_free_path_along_best_axis_1e-16_ohm_m2": 10.4, "resistivity_times_mean_free_path_along_worst_axis_1e-16_ohm_m2": 28.0}, "structure": {"cell": {"a": 4.627, "c": 23.272}, "sites": [["Ca", "3a", 0, 0, 0], ["Pd", "6c", 0, 0, 0.1261], ["Pd", "6c", 0, 0, 0.3841], ["Au", "3b", 0, 0, 0.5], ["Sn", "6c", 0, 0, 0.248]], "relaxed_in": "r²SCAN", "starting_structure": "a calculated one from the Alexandria database"}, "ground_state": {"method": "r²SCAN", "program": "dft", "energy_above_hull_meV_per_atom": 107, "magnetic_order": "none"}, "notes_on_the_results": {"notes": ["The plasma frequency is 6.12 eV in the ab plane and 3.65 along c, with a root mean square of 5.42. On their own k-mesh, these sums have 0.35 states per eV and atom at the Fermi level.", "The resistivity times λ is 10.4 × 10⁻¹⁶ Ω m² in the ab plane and 28.0 along c, with a harmonic mean of 13.2."]}, "run_times": {"this_property": ["r²SCAN single point with band energies, 2 runs (8 atoms, 338 k-points): 29 s (bands at 58 k-points) and 30 s (bands at 144 k-points) on 4 vCPUs (Intel Xeon).", "r²SCAN single point with band energies, 5 runs (8 atoms, 338 k-points): from 10 s (bands at 396 k-points) to 24 s (bands at 320 k-points) on 16 vCPUs, summing to 81 s.", "BoltzTraP2, band interpolation and Boltzmann transport, 4 runs (8 atoms, 5 bands): from 7 s (58 irreducible k-points) to 15 s (1,030 irreducible k-points) on 4 vCPUs (AMD EPYC), summing to 45 s.", "Together these used 29 vCPU-minutes."]}}